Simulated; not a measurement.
{"property": "how strain changes a hop's barrier", "host": "rhombohedral LaAlO3", "formula": "LaAlO3", "defect": "an interstitial Pt", "symbol": "Pt_i", "method": "Plane-wave PAW DFT, in a supercell of 160 sites with one k-point away from Γ, Gaussian smearing of 0.01 eV and no symmetry, at 0 K and without vibrations, dispersion or spin–orbit coupling. The starts are the lowest form and the highest saddle of the lowest path for long-range travel that a search with elastic bands had found in r²SCAN, without strain and with an older build. r²SCAN relaxed the atoms to 0.005 eV/Å without strain, and to 0.01 at each strain of the series. The saddle, to twice those forces, came from a minimum-mode search that tested its curvature and order once but not its ends, and was mostly followed by relaxations across that mode and our own Newton steps along it. HSE06 and PBEsol each moved the atoms again, without strain. Each method has its own lattice and elastic constants, and its cutoff's middle is 570 eV in r²SCAN, 510 eV in HSE06 and 510 eV in PBEsol. Each relaxed cell was searched for lower electronic states. A strained one starts from the unstrained structure and magnetic order, so another form may come lower under strain. Dipoles come from the stress less the perfect supercell's, averaged over the defect's own symmetry.", "known_error": "This kind missed its check against measurements. The main methods missed five measured migration volumes, all small, by 93% of their mean size on average. Only one was in a host with a gap, germanium, where r²SCAN has the right sign but over twice the size. No saddle's anisotropy was checked. A migration volume can depend on the supercell's size, mostly in oxides and Ge. In r²SCAN a larger supercell changed 13 of 77 migration volumes by over 10% and 0.5 Å³, with a median of 19% among those. Ten of them were among the 32 in oxides, and two among the five in Ge.", "definitions": "Strain and stress are positive in tension. The conventional cell's a lies along x and its b in the plane of x and y, and tensors are listed as xx, yy, zz, yz, xz and xy. The elastic dipole is minus the formation energy's slope in the strain, with the atoms' chemical potentials fixed. The relaxation volume is that energy's slope in the pressure, where 1 Å³ is 6.24 meV/GPa. It's the crystal's change of volume at a fixed number of sites. An atom's listed neighbours are only its nearest, and may leave out bonds that are over about a tenth longer. The barrier is the saddle's energy over the lowest form's, which needn't lie beside it, and leaves out the defect's formation. The migration dipole is the saddle's less the mean over the lowest form's orientations, and a positive migration volume means that pressure raises the barrier. Under biaxial strain the crystal is a film on the named plane with a free face, and under uniaxial stress a bar along the named direction with free sides, both by linear elasticity. Slopes are for the printed orientation under each equivalent plane or direction. The series takes at each sign the one that lowers the energy most, as if the defect could turn, and does so for the form and the saddle separately, so it gives the easiest copy of this hop, which needn't be enough for long-range travel. The barrier's slopes hold only while a strain splits the lowest form's orientations by less than kT.", "notes": ["This host's stress is far from linear in a strain of 1%, so its elastic constants, and the volumes and slopes that rest on them, are rough.", "Another path's top lay within 0.15 eV of this saddle, and could come lower under strain.", "This charge needn't be the stable one at a given Fermi level.", "In r²SCAN even the far atoms around the lowest form moved by a mean 0.11 Å, so its dipole probably depends on the supercell.", "At a biaxial strain of +1% in r²SCAN, the lowest form may have changed its form, as an atom moved 0.21 Å and its energy is 19 meV higher than the stresses account for.", "At a uniaxial strain of -1% in r²SCAN, the lowest form may have changed its form, as an atom moved 0.16 Å and its energy is 16 meV higher than the stresses account for.", "At a uniaxial strain of +1% in r²SCAN, the lowest form may have changed its form, as an atom moved 0.17 Å and its energy is 20 meV higher than the stresses account for.", "The series has no value for the lowest form at a biaxial strain of -2% and a biaxial strain of +2%, since the whole supercell distorted, so the strained host may not be stable around it.", "In r²SCAN even the far atoms around the saddle moved by a mean 0.11 Å, so its dipole probably depends on the supercell.", "At a biaxial strain of +2% in r²SCAN, the saddle may have changed its form, as an atom moved 0.29 Å and its energy is 25 meV lower than the stresses account for.", "At a uniaxial strain of -1% in r²SCAN, the saddle may have changed its form, as an atom moved 0.17 Å and its energy is 16 meV higher than the stresses account for.", "At a uniaxial strain of +1% in r²SCAN, the saddle may have changed its form, as its energy is 18 meV higher than the stresses account for.", "At some strains the program doubted the state or energy of the saddle (changed_orbitals).", "The series has no value for the saddle at a biaxial strain of -2%, since the whole supercell distorted, so the strained host may not be stable around it."], "host_crystal": {"space_group": "R-3c", "a_b_c_Å": {"r²SCAN": [5.369, 5.369, 13.111], "HSE06": [5.359, 5.359, 13.07], "PBEsol": [5.354, 5.354, 13.05]}, "volume_per_atom_Å3": {"r²SCAN": 10.91, "HSE06": 10.83, "PBEsol": 10.8}, "bulk_modulus_GPa": {"r²SCAN": 200, "HSE06": 200, "PBEsol": 195}, "elastic_constants_in_r²SCAN_GPa": {"C11": 335, "C12": 164, "C13": 95, "C14": 47, "C24": -47, "C33": 427, "C44": 114, "C56": 47, "C66": 86}, "band_gap_eV": {"r²SCAN": 4.39, "HSE06": 5.46, "PBEsol": 3.94}, "gap_under_pressure_meV_per_GPa": {"r²SCAN": -5.9, "HSE06": -9.1, "PBEsol": -7.3}}, "lowest_form": {"charge": 0, "net_spin_μB": 0, "structure_in_r²SCAN": {"point_group_within_0.1_Å": "1", "in_words": "One Pt lies between the sites, with 2 O at 1.95 to 2.01 Å, 1 Al at 2.20 Å and 2 La at 2.55 to 2.58 Å. The host's other largest moves are O by 0.72 Å, O by 0.54 Å, Al by 0.53 Å and O by 0.43 Å.", "nearest_atoms_Å": ["Pt 0.00 0.00 0.00", "O 0.52 -1.11 1.51", "O 0.37 1.26 -1.51", "Al 2.17 0.23 -0.25", "La -1.26 -1.62 -1.50", "La -1.23 1.98 1.09", "O 1.90 1.66 1.02"]}, "Bader_charges_and_volumes_in_r²SCAN": "Pt -0.17 e and 16.5 Å³; the perfect host's Al +2.60 e and 3.0 Å³; the perfect host's La +2.14 e and 16.6 Å³; the perfect host's O -1.58 e and 11.6 Å³", "elastic_dipole_eV": {"r²SCAN": [38.2, 37.2, 50.2, -5.9, -3.0, -1.7], "HSE06": [35.8, 36.3, 53.8, -7.1, -3.5, -2.8], "PBEsol": [32.6, 34.0, 51.2, -6.6, -3.8, -3.3]}, "relaxation_volume_Å3": {"r²SCAN": 33.3, "HSE06": 33.4, "PBEsol": 32.0}}, "saddle": {"charge": 0, "net_spin_μB": 0, "structure_in_r²SCAN": {"point_group_within_0.1_Å": "1", "in_words": "One Pt lies between the sites, with 3 O at 2.00 to 2.15 Å, 1 Al at 2.17 Å and 1 La at 2.34 Å. The host's other largest moves are Al by 0.69 Å, O by 0.60 Å, O by 0.60 Å and La by 0.52 Å.", "nearest_atoms_Å": ["Pt 0.00 0.00 0.00", "O 0.06 -0.31 1.98", "O 1.62 -0.68 -1.20", "O -0.10 2.01 -0.76", "Al 1.78 1.14 0.51", "La -1.90 -0.99 -0.94"]}, "Bader_charges_and_volumes_in_r²SCAN": "Pt -0.19 e and 16.7 Å³", "elastic_dipole_eV": {"r²SCAN": [40.5, 36.7, 50.0, -2.6, 0.9, 5.3], "HSE06": [37.7, 36.1, 52.2, -2.1, 0.2, 3.0], "PBEsol": [35.0, 34.0, 50.0, -2.1, 0.5, 2.2]}, "relaxation_volume_Å3": {"r²SCAN": 33.8, "HSE06": 33.4, "PBEsol": 32.3}}, "hop": {"largest_moves_between_its_ends": "Pt by (0.9, -1.4, -0.2) Å", "barrier_eV": {"r²SCAN": 1.23, "HSE06": 1.21, "PBEsol": 1.11}, "migration_dipole_eV": {"r²SCAN": [2.8, -1.0, -0.2, -2.6, 0.9, 5.3], "HSE06": [1.6, 0.0, -1.6, -2.1, 0.2, 3.0], "PBEsol": [1.7, 0.7, -1.2, -2.1, 0.5, 2.2]}, "migration_volume_Å3": {"r²SCAN": 0.4, "HSE06": 0.0, "PBEsol": 0.3}, "slopes_of_the_barrier": {"meV_per_%_of_biaxial_strain": {"(0 0 1)": {"r²SCAN": -19, "HSE06": -24, "PBEsol": -30}}, "meV_per_%_of_strain_under_uniaxial_stress": {"[1 0 0]": {"r²SCAN": -51, "HSE06": -31, "PBEsol": -32}, "[1 1 0]": {"r²SCAN": -47, "HSE06": -31, "PBEsol": -19}, "[0 1 0]": {"r²SCAN": 85, "HSE06": 47, "PBEsol": 39}}}, "classical_rates_with_an_assumed_prefactor_of_1e13_per_s": {"at_400_°C": {"log10_of_hops_per_s": {"r²SCAN": 3.8, "HSE06": 4.0, "PBEsol": 4.7}, "factor_at_1_GPa_of_pressure": {"r²SCAN": 0.95, "HSE06": 1.0, "PBEsol": 0.96}, "range_of_the_methods_in_decades": 0.9}}}, "agreement_of_the_methods": "Each of the defect's volumes and slopes has 3 methods. Of the 6 that aren't close to zero, they agree on every sign, and their range is a median 38% of the largest size.", "series_in_r²SCAN": {"hydrostatic_pressure": {"volume_change_%": [-1.5, 0.0, 1.5], "pressure_GPa": [3.11, 0.0, -2.89], "lowest_form": {"change_in_formation_energy_meV": [632, 0, -617], "mean_distance_from_Pt_to_its_2_nearest_O_Å": [1.976, 1.978, 1.981]}, "saddle": {"change_in_formation_energy_meV": [644, 0, -624], "mean_distance_from_Pt_to_its_3_nearest_O_Å": [2.084, 2.093, 2.103]}, "barrier_eV": [1.244, 1.232, 1.226]}, "biaxial_strain_on_(0 0 1)": {"strain_%": [-2.0, -1.0, 0.0, 1.0, 2.0], "stress_GPa": [-9.87, -4.75, 0.0, 4.41, 8.51], "volume_change_per_unit_strain": 1.56, "lowest_form": {"change_in_formation_energy_meV": [null, 543, 0, -542, null], "mean_distance_from_Pt_to_its_2_nearest_O_Å": [null, 1.982, 1.978, 1.976, null]}, "saddle": {"change_in_formation_energy_meV": [null, 568, 0, -547, -1160], "mean_distance_from_Pt_to_its_3_nearest_O_Å": [null, 2.087, 2.093, 2.099, 2.101]}, "barrier_eV": [null, 1.257, 1.232, 1.227, null]}, "uniaxial_stress_along_[1 0 0]_unless_another_is_named": {"strain_%": [-1.0, 0.0, 1.0], "stress_GPa": [-2.92, 0.0, 3.09], "volume_change_per_unit_strain": 0.35, "lowest_form": {"direction": ["[1 1 0]", null, "[1 0 0]"], "change_in_formation_energy_meV": [140, 0, -122], "mean_distance_from_Pt_to_its_2_nearest_O_Å": [1.975, 1.978, 1.973]}, "saddle": {"direction": ["[0 1 0]", null, "[1 0 0]"], "change_in_formation_energy_meV": [53, 0, -122], "mean_distance_from_Pt_to_its_3_nearest_O_Å": [2.091, 2.093, 2.096]}, "barrier_eV": [1.145, 1.232, 1.233]}}, "run_times": ["r²SCAN relaxation and search for lower states of the perfect supercell, in the DFT code (160 atoms): 339 s on 8 vCPUs (AMD EPYC).", "r²SCAN relaxation and search for lower states, in the DFT code (161 atoms): 415 s on 8 vCPUs (AMD EPYC 9755).", "r²SCAN relaxations and searches for lower states under strain of the perfect supercell, in the DFT code, 5 runs (160 atoms): 477 to 950 s each on 8 vCPUs (AMD EPYC).", "r²SCAN relaxations and searches for lower states under strain, in the DFT code (161 atoms): 4,563 s on 8 vCPUs (AMD EPYC 9755).", "r²SCAN saddle search and search for lower states, in the DFT code (161 atoms): 1,617 s on 8 vCPUs (AMD EPYC 9755).", "r²SCAN saddle searches and searches for lower states under strain, in the DFT code (161 atoms): 6,649 s on 8 vCPUs (AMD EPYC 9755).", "HSE06 relaxation and search for lower states of the perfect supercell, in the DFT code (160 atoms): 37 s on one H200.", "HSE06 relaxation and search for lower states, in the DFT code (161 atoms): 33 s on one H100.", "HSE06 saddle search and search for lower states, in the DFT code (161 atoms): 39 s on one H100.", "PBEsol relaxation and search for lower states of the perfect supercell, in the DFT code (160 atoms): 165 s on 8 vCPUs (AMD EPYC).", "PBEsol relaxation and search for lower states, in the DFT code (161 atoms): 183 s on 8 vCPUs (AMD EPYC 9755).", "PBEsol saddle search and search for lower states, in the DFT code (161 atoms): 211 s on 8 vCPUs (AMD EPYC 9755)."]}